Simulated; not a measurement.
{"formula": "EuMg2Sb2", "space_group": "P-3m1", "property": "Mössbauer parameters", "of": {"nucleus": "121Sb"}, "method": {"name": "r²SCAN+rVV10", "program": "dft", "known_error": "In our tests its isomer shifts missed 16 measured ones by 0.5 mm/s on average, and its quadrupole couplings missed 83 measured ones of various elements, three of them Sb's, by 10% in the median."}, "notes": ["The parameters are for atoms at rest. Velocities are for the γ ray of 37.13 keV. The coupling is eQVzz, for the ground level's tabulated quadrupole moment Q of −543 mb (Stone, IAEA, INDC(NDS)-0833, 2021).", "The hyperfine field rests on the calculated magnetic order, leaves out its orbital and dipolar parts, and isn't given as a value. At Sb in Pd₂MnSb it was 15% too large (Phys. Rev. C 13, OSTI 7362589).", "The isomer shift is against InSb, from the density at the nucleus by a straight line that is fitted to the measured shifts of 16 sites. In our tests that line put InSb itself at +0.47 mm/s, and not at zero. How well it ranks similar crystals hasn't been tested.", "Spin–orbit coupling is left out, which can move the gradients at and beside Eu and Sb. In our tests it moved some heavy elements' by next to nothing, and Bi's in Bi₂Se₃ by over half.", "The gradients are those of the magnetic state, whose order, uneven filling of the orbitals or slight distortion can give a site a gradient or an asymmetry that the structure's symmetry forbids.", "The remaining notes are on the crystal's structure and ground state.", "r²SCAN can make the volume of a compound of divalent Eu 5% too small.", "r²SCAN puts europium's filled 4f states too high, so the real gap may be much wider than r²SCAN's.", "With spin–orbit coupling a gap in r²SCAN+rVV10 is usually too narrow, so it needn't be nearer the real one than the gap without.", "r²SCAN+rVV10 can choose the wrong magnetic order, or give one to a crystal that really has none."], "caution": "The crystal's structure or ground state is in some doubt; see the notes after the results.", "structure": {"cell": {"a": 4.684, "c": 7.655}, "sites": [["Eu", "1a", 0, 0, 0], ["Mg", "2d", "1/3", "2/3", 0.3695], ["Sb", "2d", "1/3", "2/3", 0.7487]], "relaxed_in": "r²SCAN+rVV10", "starting_structure": "a measured one from the Crystallography Open Database"}, "values": {"sites": {"Sb": {"isomer_shift_mm_per_s": 1.59, "quadrupole_coupling_mm_per_s": -0.1, "Vzz_1e21_V_per_m2": 0.23, "asymmetry": 0, "Vzz_axis": "along c (towards a neighbouring Mg)", "contact_hyperfine_field_T": null}}}, "ground_state": {"method": "r²SCAN+rVV10", "program": "dft", "energy_above_hull_meV_per_atom": 0, "magnetic_order": "antiferromagnetic", "kind_of_order_is_decided_in_this_method": false}, "notes_on_the_results": {"notes": ["At Sb the calculation gives a contact hyperfine field of size 12.9 T.", "By Löwdin's projections, Sb's valence shell holds 1.64 s and 4.60 p electrons, of which the p orbital along the axis of Vzz holds 1.54 electrons, and the two across it 1.53 each on average. These counts move charge from anions to cations, so they compare only between sites with like neighbours, and to about 0.03 electron. In our tests an imbalance of under 0.2 electron followed the gradient poorly. In a few test crystals an s electron was worth about −19 mm/s of shift, and a p electron +1.", "The remaining notes are on the crystal's structure and ground state.", "The magnetic order is undecided, since the lowest states are too close to rank with confidence."]}, "run_times": {"this_property": ["r²SCAN+rVV10 single point with electric field gradients (10 atoms, 432 k-points, spin-polarised): 35 s on 16 vCPUs (AMD EPYC).", "r²SCAN+rVV10 single point (10 atoms, 432 k-points, spin-polarised): 33 s on 16 vCPUs (AMD EPYC).", "Together these used 18 vCPU-minutes."]}}